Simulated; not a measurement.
{"formula": "RuRh9Pt2", "space_group": "P4/mmm", "property": "relaxed structure and formation energy", "method": {"name": "r²SCAN", "program": "dft", "known_error": "On alloys and other crystals with few anions or none in our tests, it missed measured formation enthalpies by 0.05 eV per atom and volumes by 1.5% on average. Its competing phases and elements may have used any of our builds. Put on one zero, their energies agreed within 0.13 meV per atom in nine of ten, but about one magnetic run in fifty ended in another state."}, "notes": ["A learned potential took the relaxation's first steps, and DFT finished it. No distortion of lower symmetry was looked for, except any that an order of spins or orbitals brings, so the crystal may be unstable against one.", "The values with spin–orbit coupling rest on a further run, with no atom moved. All the others leave it out.", "The hull is built from a list of measured and predicted phases of these elements, in the same method. Most of those were relaxed by a learned potential and then loosely by DFT, which in a few left the potential's cell as it was.", "In our tests the cohesive energies of 22 transition metals missed by 0.4 eV per atom on average, and a compound carries its elements' errors in proportion.", "The states at the Fermi level are averaged over about 0.1 eV.", "A label such as Rh1 counts that element's sites, in the structure's order.", "The formation energy is relative to hcp Ru, fcc Rh and fcc Pt.", "Our list of phases has no other structure of this formula, so none was compared."], "values": {"formation_energy_eV_per_atom": -0.015, "energy_above_hull_meV_per_atom": 7, "cohesive_energy_eV_per_atom": 5.57, "band_gap_eV": 0.0, "states_at_fermi_level_per_eV_per_atom": 1.25, "unenhanced_sommerfeld_coefficient_mJ_per_K2_per_mol_of_atoms": 2.95, "density_g_per_cm3": 14.06, "volume_Å3_per_atom": 13.95, "magnetic_order": "none", "formation_energy_with_spin_orbit_eV_per_atom": -0.019, "band_gap_with_spin_orbit_eV": 0.0, "states_at_fermi_level_with_spin_orbit_per_eV_per_atom": 1.23, "dimensions_of_bonding": 3, "is_polar": false, "nearest_neighbours_Å": {"Rh–Rh": 2.67, "Ru–Rh": 2.67, "Rh–Pt": 2.7}, "neighbours": {"Ru": "12 Rh (8 at 2.67 and 4 at 2.70 Å) [cuboctahedron]", "Rh1": "8 Rh at 2.67 Å and 4 Ru at 2.70 Å [cuboctahedron]", "Rh2": "4 Pt at 2.70 Å and 8 Rh (4 at 2.70 and 4 at 2.73 Å) [cuboctahedron]", "Rh3": "4 Pt at 2.70 Å and 8 Rh (4 at 2.72 and 4 at 2.73 Å) [cuboctahedron]", "Rh4": "2 Ru at 2.67 Å, 8 Rh (2 at 2.67, 4 at 2.70 and 2 at 2.72 Å) and 2 Pt at 2.75 Å [cuboctahedron]", "Pt": "12 Rh (8 at 2.70 and 4 at 2.75 Å) [cuboctahedron]"}, "shortest_distances_of_other_pairs_Å": {"Pt–Pt": 3.81, "Ru–Ru": 3.82, "Ru–Pt": 3.84}, "lowest_mixture_of_other_formulas": [{"formula": "Rh8Pt", "space_group": "I4/mmm", "share_of_atoms": 0.5, "formation_energy_eV_per_atom": -0.012, "structure_is_from": "Alexandria"}, {"formula": "RuRh2Pt", "space_group": "P4/mmm", "share_of_atoms": 0.333, "formation_energy_eV_per_atom": -0.04, "structure_is_from": "our own calculations"}, {"formula": "Rh5Pt", "space_group": "Cmmm", "share_of_atoms": 0.167, "formation_energy_eV_per_atom": -0.017, "structure_is_from": "Alexandria"}], "energy_above_that_mixture_meV_per_atom": 7}, "structure": {"cell": {"a": 3.817, "c": 11.492}, "sites": [["Ru", "1a", 0, 0, 0], ["Rh", "1c", 0.5, 0.5, 0], ["Rh", "2e", 0, 0.5, 0.5], ["Rh", "2h", 0.5, 0.5, 0.3305], ["Rh", "4i", 0, 0.5, 0.1621], ["Pt", "2g", 0, 0, 0.3344]], "relaxed_in": "r²SCAN", "before_relaxation": {"source": "a calculated one from the Alexandria database", "space_group": "P4/mmm", "cell": {"a": 3.856, "c": 11.605}, "sites": [["Ru", "1a", 0, 0, 0], ["Rh", "1c", 0.5, 0.5, 0], ["Rh", "2e", 0, 0.5, 0.5], ["Rh", "2h", 0.5, 0.5, 0.3308], ["Rh", "4i", 0, 0.5, 0.1624], ["Pt", "2g", 0, 0, 0.3338]]}}, "notes_on_the_results": {"notes": ["No lower state came from starting with parallel or opposed spins."]}, "run_times": {"relaxation_and_ground_state": ["The learned potential PET-MAD, first guess at the structure, which DFT may not use (12 atoms): 14 s on 4 vCPUs (Intel Xeon).", "r²SCAN single point, 19 runs (12 atoms): from 10 s (196 k-points, light settings) to 51 s (243 k-points, spin-polarised, light settings) on 4 vCPUs, summing to 7.0 min.", "r²SCAN single point, 3 runs (24 atoms, spin-polarised, light settings): from 21 s (98 k-points) to 38 s (128 k-points) on 16 vCPUs, summing to 81 s.", "r²SCAN relaxation, 2 runs (12 atoms, 4 steps): 11 s (256 k-points) and 12 s (486 k-points) on 16 vCPUs (AMD EPYC).", "r²SCAN single point with band energies (12 atoms, 256 k-points, bands at 126 k-points): 9 s on 16 vCPUs (AMD EPYC).", "r²SCAN single point with density of states (12 atoms, 128 k-points, 1,024-point k-mesh for the density of states): 26 s on 4 vCPUs (Intel Xeon).", "r²SCAN+SOC single point with density of states (12 atoms, 128 k-points, 1,024-point k-mesh for the density of states): 36 s on 16 vCPUs (AMD EPYC).", "Together these used 70 vCPU-minutes."]}}